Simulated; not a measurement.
{"formula": "KPd2P2", "space_group": "C2/m", "property": "orbital make-up of the electronic states", "method": {"name": "r²SCAN, with Löwdin's projections of the states", "program": "our DFT code", "known_error": "In our tests on 61 crystals, our DFT code and VASP agreed within 0.05 eV on a centre and 1 point on a share nine times in ten, but another choice of orbitals often changes a share by 10 to 60% of itself, and typically moves a centre by 0.1 eV, or by 0.3 for an early metal's d and 0.7 for a metal's p."}, "notes": ["Our DFT code projects the states on free atoms' orbitals, made orthogonal by Löwdin's method, and our own script averages over energy, so counts and shares are approximate.", "A shell's centre is the mean energy of the middle 80% of its filled states, over all its element's atoms, and its marks are the means around their 10% and 90% points. Its count includes its share of the bonds, so a formally empty shell has one too.", "Energies are from the Fermi level, and states are counted down to −12 eV, or −17 for K 3p and P 3p. A shell may have gaps between its marks, so its centre is a mean and needn't be a level. Weight in a distant band can pull a mark far out, and the centre too.", "Densities of states are of both spins, and are converged to about 5%, except beside narrow peaks and in dips. Those at the Fermi level are averaged over about 0.1 eV, so beside a steep edge they take in its tail.", "The empty d shell of K isn't projected on, though those of Ca, Sr and Ba are. So the other atoms' figures take in part of that weight, and can read up to about a fifth higher than they would beside one of those three.", "The rest of the states lies in shells that aren't named, such as most elements' outer s, or in no orbital, as between the atoms. Most metals' empty p shells aren't projected on, so their neighbours' counts and shares take in part of that weight."], "structure": {"cell": {"a": 5.428, "b": 7.006, "c": 6.35, "beta": 111.46}, "sites": [["K", "2a", 0, 0, 0], ["Pd", "4h", 0, 0.1948, 0.5], ["P", "4i", 0.3842, 0, 0.6264]], "relaxed_in": "r²SCAN", "starting_structure": "a calculated one from the Alexandria database"}, "values": {"filled_shells": {"K 3p": {"electrons_per_atom": 6.0, "centre_eV": -15.19, "lower_mark_eV": -15.3, "upper_mark_eV": -15.2}, "Pd 4d": {"electrons_per_atom": 9.2, "centre_eV": -4.05, "lower_mark_eV": -6.3, "upper_mark_eV": -2.2}, "P 3p": {"electrons_per_atom": 3.7, "centre_eV": -4.25, "lower_mark_eV": -7.3, "upper_mark_eV": -1.2}}, "states_at_the_fermi_level_per_eV_per_atom": 0.27, "mean_states_per_eV_per_atom_in_ranges_from_the_fermi_level": {"−1.5 to 0 eV": 0.29, "−0.3 to 0 eV": 0.24, "0 to 0.3 eV": 0.29, "0 to 1.5 eV": 0.4}, "shares_at_the_fermi_level_percent": {"P 3p": 51, "Pd 4d": 31, "the rest": 18}, "states_at_the_fermi_level_per_eV_per_atom_of_its_element": {"Pd 4d": 0.21, "P 3p": 0.35}}, "ground_state": {"method": "r²SCAN", "program": "our DFT code", "energy_above_hull_meV_per_atom": 1, "magnetic_order": "none"}, "notes_on_the_results": {"notes": ["Within 1.5 eV of the Fermi level the density of states, per eV and atom and averaged over about 0.1 eV, is highest (0.58) at −1.45 eV. It stays above half of that from −1.93 to −0.98 eV, which reaches beyond those 1.5 eV. Within 1.5 eV of the Fermi level it is lowest (0.12) at −0.45 eV."]}, "run_times": {"this_property": ["Our DFT code, r²SCAN single point with density of states (5 atoms, 486 k-points, 2,816-point k-mesh for the density of states): 26 s on 16 vCPUs (Intel Xeon)."]}}